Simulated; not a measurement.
{"formula": "Sc2TeSe2", "space_group": "Immm", "property": "point defect", "of": {"defect": "Se on Te's site"}, "method": {"name": "r²SCAN+rVV10 supercell at one k-point, searched from several starting structures in PBEsol, corrected for its size, and set against HSE06's band edges", "program": "VASP 6.6.1, with our DFT code for the band edges and the permittivity, and pydefect 0.10.1 for the correction"}, "notes": ["Charges from +2 to −2 were calculated, in a supercell of 50 atoms whose images lie 11.4 Å apart. There, at one mean-value k-point, away from Γ, VASP relaxed 14 defect structures with PBEsol, and then, with r²SCAN+rVV10, the best at each charge that the defect held. A relaxation stops, often at its first step in the second functional, once it is predicted to gain under 4 meV more in the first or 8 meV in the second, and that gain is counted. One that runs out of steps may have up to 50 meV left. The size correction (after Kumagai and Oba) uses a static permittivity of 17 to 25 by axis.", "An electron that might trap itself beside it wasn't sought. Only the nearest neighbours are listed, so longer bonds may be left out.", "The remaining notes are on the crystal's structure and ground state.", "Without spin–orbit coupling, a narrow gap in r²SCAN+rVV10 of a compound of Sb, Te, Hg or Tl can be too wide as well as too narrow.", "With spin–orbit coupling a gap in r²SCAN+rVV10 is usually too narrow, so it needn't be nearer the real one than the gap without."], "caution": "Some of these results are doubtful; see the notes after them.", "structure": {"cell": {"a": 3.96, "b": 5.354, "c": 12.522}, "sites": [["Sc", "4i", 0, 0, 0.1687], ["Te", "2b", 0, 0.5, 0.5], ["Se", "4j", 0.5, 0, 0.3142]], "relaxed_in": "r²SCAN+rVV10", "starting_structure": "a calculated one, made by putting other elements into a structure from the Materials Project or the Crystallography Open Database and relaxing it with the learned potential PET-OMat"}, "values": {"host_band_gap_eV": 1.34, "stable_charges": [0], "transition_levels": [], "formation_energy_with_fermi_level_at_valence_band_top_eV": {"0": 0.17}, "formation_energy_with_fermi_level_in_mid_gap_eV": 0.17, "growth_for_these_energies": {"favours_the_defect": "most", "chemical_potentials_from_elements_at_0_K_eV": {"Se": -0.89, "Te": 0.0}, "in_equilibrium_with": ["the phases into which the crystal would decompose, in its place", "solid Sc₂Se₃ from the Materials Project", "solid Sc₂Te₃ from the Materials Project"]}}, "ground_state": {"method": "r²SCAN+rVV10", "program": "our DFT code", "energy_above_hull_meV_per_atom": 33, "magnetic_order": "none"}, "notes_on_the_results": {"notes": ["Aligned by the mean electrostatic potential, HSE06's valence-band top lies 0.16 eV below r²SCAN+rVV10's, and its conduction-band bottom 0.26 eV above r²SCAN+rVV10's, whose gap is 0.91 eV with the supercell's settings. These values leave out spin–orbit coupling, which narrows the ground state's gap by 0.15 eV. Unless it is said below, a deep level stays put while those edges move, so its depth changes by that edge's shift.", "The defect is neutral at every Fermi level, with no level in the gap.", "At a charge of 0, it has 4 Sc at 2.76 Å, where Te had 4 Sc at 2.90 Å.", "These energies put the crystal 33 meV per atom above its competing phases of other formulas, so it is taken as level with them, which narrows the chemical potentials' range or fixes them."], "on_the_method": {"known_error": "This sort of defect wasn't checked systematically, but donors' levels deeper than 0.1 eV were 0.4 eV from measured ones on average, and anion vacancies' 0.6 eV; formation energies were 0.5 eV off for Schottky and Frenkel pairs, nearly all in halides, and a like calculation of neutral oxygen vacancies was 0.8 eV off."}}, "run_times": {"this_property": ["Our DFT code, r²SCAN single point, 2 runs (5 atoms): 7 s (72 k-points) and 12 s (320 k-points) on 4 vCPUs (AMD EPYC).", "Our DFT code, r²SCAN single point with band energies, 2 runs (5 atoms, 72 k-points): 8 s (bands at 28 k-points) and 10 s (bands at 78 k-points) on 4 vCPUs (AMD EPYC).", "Our DFT code, HSE06 single point with band energies (5 atoms, 135 k-points, bands at 6 k-points): 76 s on 16 vCPUs (AMD EPYC).", "Our DFT code, r²SCAN single point with band energies (5 atoms, 144 k-points, bands at 4 k-points): 7 s on 4 vCPUs (AMD EPYC).", "Our DFT code, r²SCAN DFPT Γ-point phonons, permittivity and Born charges with their ground state (5 atoms, 135 k-points, further k-points of its own for the field's response): 27 s on 16 vCPUs (AMD EPYC).", "pydefect, finite-size charge corrections, 14 runs: 2 to 5 s each on 4 vCPUs (AMD EPYC), summing to 42 s.", "Its runs, timed or not, include those on the perfect crystal, and any on an element, but not those behind its hull of competing phases."]}}